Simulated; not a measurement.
{"property": "how strain changes a hop's barrier", "host": "3C-SiC", "formula": "SiC", "defect": "an interstitial Cr", "symbol": "Cr_i", "method": "Plane-wave PAW DFT, in a supercell of 256 sites with one k-point away from Γ, Gaussian smearing of 0.01 eV and no symmetry, at 0 K and without vibrations, dispersion or spin–orbit coupling. The starts are the lowest form and the highest saddle of the lowest path for long-range travel that a search with elastic bands had found in r²SCAN, without strain and with an older build. r²SCAN relaxed the atoms to 0.005 eV/Å without strain, and to 0.01 at each strain of the series. The saddle, to twice those forces, came from a minimum-mode search that tested its curvature and order once but not its ends, and was mostly followed by relaxations across that mode and our own Newton steps along it. HSE06 and PBEsol each moved the atoms again, without strain. Each method has its own lattice and elastic constants, and its cutoff's middle is 570 eV in r²SCAN, 390 eV in HSE06 and 390 eV in PBEsol. Each relaxed cell was searched for lower electronic states, with an open shell's net spin held. A strained one starts from the unstrained structure and magnetic order, so another form may come lower under strain. Dipoles come from the stress less the perfect supercell's, averaged over the defect's own symmetry. Charged formation energies have Kumagai and Oba's correction, with r²SCAN's static permittivity and its slope in the strain. Their dipoles take the band edge's own slope, in place of the program's estimated offset. A barrier is a plain difference of energies.", "known_error": "This kind missed its check against measurements. The main methods missed five measured migration volumes, all small, by 93% of their mean size on average. Only one was in a host with a gap, germanium, where r²SCAN has the right sign but over twice the size. No saddle's anisotropy was checked. A migration volume can depend on the supercell's size, mostly in oxides and Ge. In r²SCAN a larger supercell changed 13 of 77 migration volumes by over 10% and 0.5 Å³, with a median of 19% among those. Ten of them were among the 32 in oxides, and two among the five in Ge.", "definitions": "Strain and stress are positive in tension. The conventional cell's a lies along x and its b in the plane of x and y, and tensors are listed as xx, yy, zz, yz, xz and xy. The elastic dipole is minus the formation energy's slope in the strain, with the atoms' chemical potentials fixed. The relaxation volume is that energy's slope in the pressure, where 1 Å³ is 6.24 meV/GPa. It's the crystal's change of volume at a fixed number of sites. An atom's listed neighbours are only its nearest, and may leave out bonds that are over about a tenth longer. A charged defect's values depend on where its electrons go, and have the Fermi level tied to the valence band's top unless they name the conduction band. Where a strain splits either edge, dipoles and slopes take its mean. The barrier is the saddle's energy over the lowest form's, which needn't lie beside it, and leaves out the defect's formation. The migration dipole is the saddle's less the mean over the lowest form's orientations, and a positive migration volume means that pressure raises the barrier. Under biaxial strain the crystal is a film on the named plane with a free face, and under uniaxial stress a bar along the named direction with free sides, both by linear elasticity. Slopes are for the printed orientation under each equivalent plane or direction. The series takes at each sign the one that lowers the energy most, as if the defect could turn, and does so for the form and the saddle separately, so it gives the easiest copy of this hop, which needn't be enough for long-range travel. The barrier's slopes hold only while a strain splits the lowest form's orientations by less than kT.", "notes": ["This charge needn't be the stable one at a given Fermi level."], "host_crystal": {"space_group": "F-43m", "a_b_c_Å": {"r²SCAN": [4.357, 4.357, 4.357], "HSE06": [4.349, 4.349, 4.349], "PBEsol": [4.356, 4.356, 4.356]}, "volume_per_atom_Å3": {"r²SCAN": 10.34, "HSE06": 10.28, "PBEsol": 10.33}, "bulk_modulus_GPa": {"r²SCAN": 226, "HSE06": 232, "PBEsol": 221}, "elastic_constants_in_r²SCAN_GPa": {"C11": 413, "C12": 133, "C44": 260}, "band_gap_eV": {"r²SCAN": 1.72, "HSE06": 2.22, "PBEsol": 1.24}, "gap_under_pressure_meV_per_GPa": {"r²SCAN": -2.8, "HSE06": -2.6, "PBEsol": -4.0}}, "lowest_form": {"charge": 1, "net_spin_μB": 5, "structure_in_r²SCAN": {"point_group_within_0.04_Å": "-43m", "in_words": "One Cr lies between the sites, with 4 C at 1.98 Å and 6 Si at 2.33 Å. The largest moments, in μB, are 2.70 on Cr, 0.18 on C, 0.18 on C and 0.18 on C.", "nearest_atoms_Å": ["Cr 0.00 0.00 0.00", "C -1.15 -1.15 -1.15", "C 1.15 1.15 -1.15", "C 1.15 -1.15 1.15", "C -1.15 1.15 1.15", "Si 0.00 0.00 2.33", "Si 0.00 0.00 -2.33", "Si 0.00 -2.33 0.00", "Si 2.33 0.00 0.00", "Si -2.33 0.00 0.00", "Si 0.00 2.33 0.00"]}, "Bader_charges_and_volumes_in_r²SCAN": "Cr +0.77 e and 8.7 Å³; the perfect host's C -2.89 e and 16.5 Å³; the perfect host's Si +2.89 e and 4.2 Å³", "elastic_dipole_eV": {"r²SCAN": [18.1, 18.1, 18.1, 0.0, 0.0, 0.0], "HSE06": [18.3, 18.3, 18.3, 0.0, 0.0, 0.0], "PBEsol": [16.1, 16.1, 16.1, 0.0, 0.0, 0.0]}, "relaxation_volume_Å3": {"r²SCAN": 12.8, "HSE06": 12.7, "PBEsol": 11.7}, "relaxation_volume_with_the_Fermi_level_at_the_conduction_band_Å3": {"r²SCAN": 12.4, "HSE06": 12.3, "PBEsol": 11.0}}, "saddle": {"charge": 1, "net_spin_μB": 5, "structure_in_r²SCAN": {"point_group_within_0.04_Å": "3m", "in_words": "One Cr lies between the sites, with 3 C at 2.01 Å, 3 Si at 2.11 Å and 1 Si at 2.53 Å. The host's other largest moves are Si by 0.34 Å, Si by 0.34 Å and Si by 0.34 Å. The largest moments, in μB, are 3.19 on Cr, 0.15 on Si, 0.15 on Si and 0.15 on Si.", "nearest_atoms_Å": ["Cr 0.00 0.00 0.00", "C -0.41 -0.41 -1.93", "C 1.93 -0.41 0.41", "C -0.41 1.93 0.41", "Si 0.83 0.83 1.76", "Si 0.83 -1.76 -0.83", "Si -1.76 0.83 -0.83", "Si -1.46 -1.46 1.46"]}, "Bader_charges_and_volumes_in_r²SCAN": "Cr +0.64 e and 8.9 Å³", "elastic_dipole_eV": {"r²SCAN": [23.7, 23.7, 23.7, 6.0, 6.0, -6.0], "HSE06": [23.7, 23.7, 23.7, 6.2, 6.2, -6.2], "PBEsol": [21.7, 21.7, 21.7, 5.6, 5.6, -5.6]}, "relaxation_volume_Å3": {"r²SCAN": 16.8, "HSE06": 16.4, "PBEsol": 15.7}, "relaxation_volume_with_the_Fermi_level_at_the_conduction_band_Å3": {"r²SCAN": 16.3, "HSE06": 16.0, "PBEsol": 15.0}}, "hop": {"largest_moves_between_its_ends": "Cr by (-1.1, -1.1, 1.1) Å", "barrier_eV": {"r²SCAN": 3.0, "HSE06": 2.9, "PBEsol": 3.24}, "migration_dipole_eV": {"r²SCAN": [5.6, 5.6, 5.6, 6.0, 6.0, -6.0], "HSE06": [5.4, 5.4, 5.4, 6.2, 6.2, -6.2], "PBEsol": [5.5, 5.5, 5.5, 5.6, 5.6, -5.6]}, "migration_volume_Å3": {"r²SCAN": 4.0, "HSE06": 3.7, "PBEsol": 4.0}, "slopes_of_the_barrier": {"meV_per_%_of_biaxial_strain": {"(0 0 1), (0 1 0), (1 0 0)": {"r²SCAN": -76, "HSE06": -71, "PBEsol": -72}}, "meV_per_%_of_strain_under_uniaxial_stress": {"[1 1 0], [1 0 -1], [0 1 -1]": {"r²SCAN": 16, "HSE06": 21, "PBEsol": 14}, "[1 -1 0], [0 1 1], [1 0 1]": {"r²SCAN": -97, "HSE06": -96, "PBEsol": -90}}}, "classical_rates_with_an_assumed_prefactor_of_1e13_per_s": {"at_400_°C": {"log10_of_hops_per_s": {"r²SCAN": -9.5, "HSE06": -8.7, "PBEsol": -11.3}, "factor_at_1_GPa_of_pressure": {"r²SCAN": 0.65, "HSE06": 0.67, "PBEsol": 0.65}, "range_of_the_methods_in_decades": 2.5}, "at_1000_°C": {"log10_of_hops_per_s": {"r²SCAN": 1.1, "HSE06": 1.5, "PBEsol": 0.2}, "factor_at_1_GPa_of_pressure": {"r²SCAN": 0.8, "HSE06": 0.81, "PBEsol": 0.8}, "range_of_the_methods_in_decades": 1.3}}}, "agreement_of_the_methods": "Each of the defect's volumes and slopes has 3 methods. Of the 8 that aren't close to zero, they agree on every sign, and their range is a median 8% of the largest size.", "series_in_r²SCAN": {"hydrostatic_pressure": {"volume_change_%": [-1.5, 0.0, 1.5], "pressure_GPa": [3.51, 0.0, -3.29], "lowest_form": {"mean_distance_from_Cr_to_its_4_nearest_C_Å": [1.974, 1.984, 1.993]}, "saddle": {"mean_distance_from_Cr_to_its_3_nearest_C_Å": [1.995, 2.009, 2.024]}, "barrier_eV": [3.086, 3.002, 2.918]}, "biaxial_strain_on_(0 0 1)_unless_another_is_named": {"strain_%": [-2.0, -1.0, 0.0, 1.0, 2.0], "stress_GPa": [-9.86, -4.76, 0.0, 4.44, 8.6], "volume_change_per_unit_strain": 1.35, "lowest_form": {"mean_distance_from_Cr_to_its_4_nearest_C_Å": [1.967, 1.975, 1.984, 1.992, 2.001]}, "saddle": {"mean_distance_from_Cr_to_its_3_nearest_C_Å": [1.986, 1.997, 2.009, 2.022, 2.035]}, "barrier_eV": [3.139, 3.074, 3.002, 2.922, 2.836]}, "uniaxial_stress_along_[1 1 0]_unless_another_is_named": {"strain_%": [-1.0, 0.0, 1.0], "stress_GPa": [-5.02, 0.0, 4.75], "volume_change_per_unit_strain": 0.72, "lowest_form": {"mean_distance_from_Cr_to_its_4_nearest_C_Å": [1.979, 1.984, 1.988]}, "saddle": {"direction": ["[1 1 0]", null, "[1 -1 0]"], "mean_distance_from_Cr_to_its_3_nearest_C_Å": [2.007, 2.009, 2.021]}, "barrier_eV": [2.979, 3.002, 2.907]}}, "run_times": ["r²SCAN relaxation and search for lower states of the perfect supercell, in the DFT code (256 atoms): 160 s on 8 vCPUs (AMD EPYC).", "r²SCAN relaxation and search for lower states, in the DFT code (257 atoms): 471 s on 8 vCPUs (Intel Xeon).", "r²SCAN relaxations and searches for lower states under strain of the perfect supercell, in the DFT code, 4 runs (256 atoms): 246 to 502 s each on 8 vCPUs (AMD EPYC).", "r²SCAN relaxations and searches for lower states under strain, in the DFT code (257 atoms): 5,437 s on 8 vCPUs (Intel Xeon).", "r²SCAN saddle search and search for lower states, in the DFT code (257 atoms): 2,782 s on 8 vCPUs (Intel Xeon).", "r²SCAN saddle searches and searches for lower states under strain, in the DFT code (257 atoms): 2,295 s on 8 vCPUs (AMD EPYC).", "HSE06 relaxation and search for lower states of the perfect supercell, in the DFT code (256 atoms): 32 s on one H200.", "HSE06 relaxation and search for lower states, in the DFT code (257 atoms): 1,176 s on 16 vCPUs (Intel Xeon).", "HSE06 saddle search and search for lower states, in the DFT code (257 atoms): 1,799 s on 16 vCPUs (AMD EPYC 9755).", "PBEsol relaxation and search for lower states of the perfect supercell, in the DFT code (256 atoms): 73 s on 8 vCPUs (AMD EPYC).", "PBEsol relaxation and search for lower states, in the DFT code (257 atoms): 199 s on 8 vCPUs (Intel Xeon).", "PBEsol saddle search and search for lower states, in the DFT code (257 atoms): 817 s on 8 vCPUs (Intel Xeon)."]}